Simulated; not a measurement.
{"formula": "KSn2I5", "space_group": "I4/mcm", "property": "dielectric response", "method": {"name": "r²SCAN perturbation theory for the field, and r²SCAN+rVV10 finite displacements for the vibrations, at 0 K", "program": "dft", "known_error": "In our tests against measurements, in r²SCAN, electronic permittivities of main-group and closed-shell compounds were typically 4% too high (65 crystals)."}, "notes": ["The indices and the reflectance, at normal incidence, hold well below the gap and above the vibrations, and the polarisability is by Clausius and Mossotti's relation. A single permittivity is a mean over directions, and the single index and the reflectance follow from the mean electronic permittivity. The principal indices are listed lowest first, and the birefringence is their spread.", "Tensors have x along a and y in the plane of a and b, and a Born tensor is that of the atom at its site's listed position, with a row for each direction of the field. An element's sites are numbered in the structure's order.", "The listed frequencies are harmonic, at Γ and transverse, with each degenerate set given once, and a negative one is imaginary. Stability away from Γ wasn't calculated.", "The values leave out spin–orbit coupling.", "The remaining notes are on the crystal's structure and ground state.", "The gap of a halide in r²SCAN+rVV10 is typically 25 to 35% too narrow, by our tests.", "With spin–orbit coupling a gap in r²SCAN+rVV10 is usually too narrow, so it needn't be nearer the real one than the gap without."], "structure": {"cell": {"a": 8.832, "c": 15.467}, "sites": [["K", "4a", 0, 0, 0.25], ["Sn", "8h", 0.1759, 0.6759, 0], ["I", "4c", 0, 0, 0], ["I", "16l", 0.1588, 0.6588, 0.3603]], "relaxed_in": "r²SCAN+rVV10", "starting_structure": "a calculated one from the Materials Project"}, "values": {"static_permittivity": null, "electronic_permittivity": 6.05, "ionic_permittivity": null, "refractive_index": 2.46, "principal_refractive_indices": [2.223, 2.57, 2.57], "birefringence": 0.346, "reflectance_below_the_gap": 0.178, "electronic_polarisability_Å3_per_formula_unit": 45.2, "static_permittivity_tensor": null, "electronic_permittivity_tensor": [[6.6, 0, 0], [0, 6.6, 0], [0, 0, 4.94]], "born_charges_e": [{"site": "K", "mean": 1.44, "tensor": [[1.31, 0, 0], [0, 1.31, 0], [0, 0, 1.71]]}, {"site": "Sn", "mean": 3.69, "tensor": [[4.37, -0.46, 0], [-0.46, 4.37, 0], [0, 0, 2.33]]}, {"site": "I1", "mean": -2.42, "tensor": [[-3.41, 0.49, 0], [-0.49, -3.41, 0], [0, 0, -0.43]]}, {"site": "I2", "mean": -1.6, "tensor": [[-1.66, -0.14, -0.31], [-0.14, -1.66, -0.31], [-0.17, -0.17, -1.49]]}], "infrared_active_frequencies_cm-1": [-31, 34, 53, 54, 66, 75, 75, 81, 98, 119, 134], "permittivity_that_each_adds": null, "other_optical_frequencies_cm-1": [23, 28, 38, 48, 49, 49, 51, 52, 57, 59, 60, 64, 70, 71, 77, 81, 83, 98, 106, 114, 116, 141], "highest_polar_longitudinal_frequency_cm-1": 150}, "ground_state": {"method": "r²SCAN+rVV10", "program": "dft", "energy_above_hull_meV_per_atom": 4, "magnetic_order": "none"}, "notes_on_the_results": {"notes": ["The static permittivity is too unsure to count as a result. A vibration at Γ is imaginary, at 31i cm⁻¹, so in r²SCAN+rVV10 the crystal would distort, unless zero-point motion or heat holds it. The ions' response holds only at a minimum. Moving the atoms along the vibration at 31i cm⁻¹ would lower the space group to Ima2 or Fmm2, or further, depending on how its components are combined. From the electrons and the real vibrations alone, the static permittivity would be 10.2 in the plane of a and b and 10.5 along c, with a mean of 10.3. That leaves out a polar vibration that came out imaginary or at zero, so a real crystal's value may be far higher for a field along that vibration's dipole.", "The lowest optical vibration's kinetic energy is 74% Sn and 26% I, and the highest one's 56% Sn and 44% I.", "By site, the lowest vibration's kinetic energy is 74% Sn, 15% I1 and 11% I2.", "The structure's symmetry forbids piezoelectricity."]}, "run_times": {"this_property": ["r²SCAN+rVV10 finite-difference Γ-point phonons with their ground state (16 atoms, 3×3×3 k-mesh): 72 s on 16 vCPUs (AMD EPYC).", "r²SCAN DFPT permittivity and Born charges with their ground state (16 atoms, 3×3×3 k-mesh, 4×4×4 k-mesh for the density and further k-points of its own for the field's response): 57 s on 16 vCPUs (AMD EPYC).", "Together these used 34 vCPU-minutes."]}}